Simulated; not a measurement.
{"formula": "Mg2HgCdS4", "space_group": "I-42m", "property": "point defect", "of": {"defect": "Li on Cd's site"}, "method": {"name": "r²SCAN supercell at one k-point, searched from several starting structures in PBEsol, corrected for its size, and set against HSE06's band edges", "program": "VASP 6.6.1, with our DFT code for the band edges and the permittivity, and pydefect 0.10.1 for the correction", "known_error": "Twenty-four acceptors' levels were 0.26 eV from measured ones on average, and mostly too deep; formation energies were 0.5 eV off for Schottky and Frenkel pairs, nearly all in halides, and a like calculation of neutral oxygen vacancies was 0.8 eV off."}, "notes": ["Charges from +1 to −1 were calculated, in a supercell of 48 atoms whose images lie 10.8 Å apart. There, at one mean-value k-point, away from Γ, VASP relaxed ten defect structures with PBEsol, and then, with r²SCAN, the best at each charge that the defect held. A relaxation stops, often at its first step in the second functional, once it is predicted to gain under 4 meV more in the first or 8 meV in the second, and that gain is counted. One that runs out of steps may have up to 50 meV left. The size correction (after Kumagai and Oba) uses a static permittivity of 8.8 to 9.6 by axis.", "This Li has no valence electron left to give once the defect's charge is −1, so at +1 the further holes are on the host's atoms. Only the nearest neighbours are listed, so longer bonds may be left out. HSE06 often makes so wide a gap too narrow, by a few tenths of an eV or, in the widest, by over 2 eV, so levels may lie further from one edge or both than is given, and one just inside the true gap may be missed. The edges' error also passes into the formation energies of charged states, and of those with a shallow or localised carrier.", "The remaining notes are on the crystal's structure and ground state.", "The gap in r²SCAN is typically 20 to 30% too narrow, by our tests."], "structure": {"cell": {"a": 5.799, "c": 11.475}, "sites": [["Mg", "4d", 0, 0.5, 0.25], ["Hg", "2a", 0, 0, 0], ["Cd", "2b", 0, 0, 0.5], ["S", "8i", 0.2479, 0.2479, 0.3673]], "relaxed_in": "r²SCAN", "starting_structure": "a calculated one from the Alexandria database"}, "values": {"host_band_gap_eV": 2.58, "stable_charges": [1, -1], "transition_levels": [{"charges": "+1/-1", "above_valence_band_eV": 0.69, "below_conduction_band_eV": 1.89}], "formation_energy_with_fermi_level_at_valence_band_top_eV": {"+1": 0.32, "-1": 1.7}, "formation_energy_with_fermi_level_in_mid_gap_eV": 0.41, "growth_for_these_energies": {"favours_the_defect": "most", "chemical_potentials_from_elements_at_0_K_eV": {"Li": -2.27, "Cd": -1.62}, "in_equilibrium_with": ["the phases into which the crystal would decompose, in its place", "elemental S", "solid CdS from the Materials Project", "solid Li₂S from the Materials Project"]}}, "ground_state": {"method": "r²SCAN", "program": "our DFT code", "energy_above_hull_meV_per_atom": 27, "magnetic_order": "none"}, "notes_on_the_results": {"notes": ["Aligned by the mean electrostatic potential, HSE06's valence-band top lies 0.40 eV below r²SCAN's, and its conduction-band bottom 0.16 eV above r²SCAN's, whose gap is 2.02 eV with the supercell's settings. These values leave out spin–orbit coupling, which hardly changes the ground state's gap. Unless it is said below, a deep level stays put while those edges move, so its depth changes by that edge's shift.", "The level (+1/−1) takes more than one electron at once (negative U), and there the charge 0 lies 0.11 eV higher with its hole self-trapped (and its self-interaction taken out).", "At a charge of −1, it has 4 S at 2.47 Å, where Cd had 4 S at 2.54 Å. At a charge of +1, it has 4 S at 2.34 to 2.45 Å, where Cd had 4 S at 2.54 Å, and lies 0.4 Å off the site, and 2 S atoms have moved 1.0 Å off their sites, and two S have formed a bond of 2.12 Å.", "These energies put the crystal 27 meV per atom above its competing phases of other formulas, which is within the functional's error, so it is taken as level with them, which narrows the chemical potentials' range or fixes them.", "The following capture's numbers are only for information, and aren't settled, since one of its two states is never stable. At a charge of 0 the defect can capture an electron from the conduction-band bottom, which frees 2.00 eV. The atoms then move, by 6.4 amu^½ Å in mass-weighted distance, and give 0.72 eV to phonons, so the emission peaks at 1.28 eV. Of that relaxation, 0.18 eV is the correction for the cell's size, mostly for the ions' polarisation beyond it. The motion and its forces are only those within the cell. By the forces that set off that motion, the phonons' mean energy is 26 meV, and so the Huang–Rhys factor is 28. That makes the band 0.32 eV wide at half its height in the cold, and 0.47 eV at 300 K. The two states' parabolas cross 0.57 eV up, which is the classical barrier to capture without light. Any error in HSE06's gap passes into these energies. This capture is at the level (0/−1), 0.59 eV above the valence-band top and 2.00 eV below the conduction-band bottom. That isn't among the levels above, since the state at a charge of 0 misses being stable by 0.11 eV where it comes nearest. In that state the hole traps itself. 65% of its orbital is on one S, with 8% on another S nearby. The first S's 2 bonds to Mg, of 2.42 Å, lengthen by 0.07 Å, its bond to Li, of 2.48 Å, lengthens by 0.54 Å, and its bond to Hg, of 2.50 Å, lengthens by 0.22 Å. The S moves 0.34 Å relative to those neighbours.", "With the Fermi level at the valence-band top, the formation energy is 1.12 eV at a charge of 0. By these runs that charge is never stable.", "With the Fermi level less than 0.88 eV below the conduction-band bottom its energy is below zero, so it would form until it had pushed the Fermi level back."]}, "run_times": {"this_property": ["Our DFT code, r²SCAN single point (8 atoms, 75 k-points): 7 s on 4 vCPUs (AMD EPYC).", "Our DFT code, HSE06 single point with band energies (8 atoms, 75 k-points, bands at 1 k-point): 42 s on 16 vCPUs (AMD EPYC).", "Our DFT code, r²SCAN single point with band energies (8 atoms, 5×5×5 k-mesh, bands at 4 k-points): 7 s on 4 vCPUs (AMD EPYC).", "Our DFT code, r²SCAN DFPT Γ-point phonons, permittivity and Born charges with their ground state (8 atoms, 75 k-points, further k-points of its own for the field's response): 22 s on 16 vCPUs (AMD EPYC).", "pydefect, finite-size charge corrections, 16 runs: 2 to 5 s each on 4 vCPUs (AMD EPYC), summing to 59 s.", "Its runs, timed or not, include those on the perfect crystal, and any on an element, but not those behind its hull of competing phases."]}}